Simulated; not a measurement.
{"formula": "CaPd5Ga2", "space_group": "Immm", "property": "orbital make-up of the electronic states", "method": {"name": "r²SCAN, with Löwdin's projections of the states", "program": "our DFT code", "known_error": "In our tests on 61 crystals, our DFT code and VASP agreed within 0.05 eV on a centre and 1 point on a share nine times in ten, but another choice of orbitals often changes a share by 10 to 60% of itself, and typically moves a centre by 0.1 eV, or by 0.3 for an early metal's d and 0.7 for a metal's p."}, "notes": ["Our DFT code projects the states on free atoms' orbitals, made orthogonal by Löwdin's method, and our own script averages over energy, so counts and shares are approximate.", "A shell's centre is the mean energy of the middle 80% of its filled states, over all its element's atoms, and its marks are the means around their 10% and 90% points. Its count includes its share of the bonds, so a formally empty shell has one too.", "Energies are from the Fermi level, and states are counted down to −12 eV, or −17 for Ga 4s and Ga 4p. A shell may have gaps between its marks, so its centre is a mean and needn't be a level. Weight in a distant band can pull a mark far out, and the centre too.", "Densities of states are of both spins, and are converged to about 5%, except beside narrow peaks and in dips. Those at the Fermi level are averaged over about 0.1 eV, so beside a steep edge they take in its tail.", "The rest of the states lies in shells that aren't named, such as most elements' outer s, or in no orbital, as between the atoms. Most metals' empty p shells aren't projected on, so their neighbours' counts and shares take in part of that weight.", "The empty d shell of Ca is projected on for the shares, and not for the counts.", "The d shell of Ca is wide enough to take in part of the neighbours' states, so its weight at the Fermi level can be too high."], "structure": {"cell": {"a": 3.888, "b": 7.051, "c": 10.088}, "sites": [["Ca", "2a", 0, 0, 0], ["Pd", "2d", 0.5, 0, 0.5], ["Pd", "8l", 0, 0.1975, 0.357], ["Ga", "4j", 0.5, 0, 0.2587]], "relaxed_in": "r²SCAN", "starting_structure": "a calculated one from the Alexandria database"}, "values": {"filled_shells": {"Pd 4d": {"electrons_per_atom": 9.4, "centre_eV": -2.97, "lower_mark_eV": -4.6, "upper_mark_eV": -1.4}, "Ga 4s": {"electrons_per_atom": 1.3, "centre_eV": -6.7, "lower_mark_eV": -8.5, "upper_mark_eV": -1.2}, "Ga 4p": {"electrons_per_atom": 2.1, "centre_eV": -3.5, "lower_mark_eV": -5.3, "upper_mark_eV": -0.8}}, "states_at_the_fermi_level_per_eV_per_atom": 0.27, "mean_states_per_eV_per_atom_in_ranges_from_the_fermi_level": {"−1.5 to 0 eV": 0.58, "−0.3 to 0 eV": 0.25, "0 to 0.3 eV": 0.3, "0 to 1.5 eV": 0.37}, "shares_at_the_fermi_level_percent": {"Pd 4d": 35, "Ga 4p": 29, "Ca 3d": 8, "Ga 4s": 7, "the rest": 20}, "states_at_the_fermi_level_per_eV_per_atom_of_its_element": {"Ca 3d": 0.17, "Pd 4d": 0.15, "Ga 4s": 0.075, "Ga 4p": 0.31}}, "ground_state": {"method": "r²SCAN", "program": "our DFT code", "energy_above_hull_meV_per_atom": 50, "magnetic_order": "none"}, "notes_on_the_results": {"notes": ["Within 1.5 eV of the Fermi level the density of states, per eV and atom and averaged over about 0.1 eV, is highest (1.34) at the lower end of that range. Within 1.5 eV of the Fermi level it is lowest (0.24) at −0.35 eV."]}, "run_times": {"this_property": ["Our DFT code, r²SCAN single point with density of states, 2 runs (8 atoms, 10×10×10 k-mesh, 19×19×19 k-mesh for the density of states): 54 to 57 s each on 16 vCPUs (AMD EPYC).", "Of these, the runs added for the analysis of the shells (methods run: r²SCAN) used 14 vCPU-minutes.", "Of these, the runs added for the analysis of the Fermi level (methods run: r²SCAN) used 15 vCPU-minutes.", "A calculation may also rest on runs that weren't added for it."]}}